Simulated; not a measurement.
{"formula": "CeTm3S6", "space_group": "P2_1/m", "property": "band gap and magnetic moments under pressure", "method": {"name": "r²SCAN, from cells of slightly less and more volume with the shape and atoms relaxed, at 0 K", "program": "our DFT code", "known_error": "In our tests of r²SCAN on nine mostly stiff crystals without moments, the gap's dE/d ln V was on average 1.0 eV from the measured one and its dE/dP 7 meV per GPa, though a soft crystal's error per GPa can be many times that, and those tests say nothing of a magnet's slopes; none of those tests used our PAW files with 4f in the core."}, "notes": ["The remaining notes are on the crystal's structure and ground state.", "Tm is calculated as trivalent, with its 4f electrons held in the core, so their moment and levels are left out. Its PAW file is pslibrary's, regenerated with an added f projector that was set by agreement with VASP.", "r²SCAN leaves the 4f electron of trivalent Ce at the Fermi level, which can make an insulator a metal. A partly filled 4f shell has several states in r²SCAN, and a calculation can end in one that is up to 0.1 eV per atom above the lowest. Tm's empty 4f level may really lie below the conduction band, and narrow the gap.", "Beside the open 4f shell of trivalent Ce, Eu or Yb, the gap in r²SCAN usually opens at the 4f levels, and was 4 to 8 times too narrow in our tests on five oxides.", "r²SCAN can choose the wrong magnetic order, or give one to a crystal that really has none."], "caution": "The crystal's structure or ground state is in some doubt; see the notes after the results.", "structure": {"cell": {"a": 10.968, "b": 3.95, "c": 11.221, "beta": 108.91}, "sites": [["Ce", "2e", 0.0502, 0.25, 0.1955], ["Tm", "2e", 0.1612, 0.25, 0.5875], ["Tm", "2e", 0.4436, 0.25, 0.3335], ["Tm", "2e", 0.6787, 0.25, 0.001], ["S", "2e", 0.1208, 0.25, 0.9636], ["S", "2e", 0.3931, 0.25, 0.5572], ["S", "2e", 0.478, 0.25, 0.1116], ["S", "2e", 0.7307, 0.25, 0.7704], ["S", "2e", 0.8018, 0.25, 0.2511], ["S", "2e", 0.9181, 0.25, 0.5914]], "relaxed_in": "r²SCAN", "starting_structure": "a calculated one from the Materials Project"}, "values": {"gap_slope_with_pressure_meV_per_GPa": null, "gap_slope_with_log_volume_eV": null, "least_direct_gap_slope_with_log_volume_eV": null, "log_moment_slope_with_log_volume": null, "hydrostatic_bulk_modulus_GPa": null}, "ground_state": {"method": "r²SCAN", "program": "our DFT code", "energy_above_hull_meV_per_atom": 0, "band_gap_eV": 0.5, "magnetic_order_without_the_4f_moments_of_Tm": "antiferromagnetic", "kind_of_order_is_decided_in_this_method": false}, "notes_on_the_results": {"notes": ["Under pressure the cell's shape doesn't follow smoothly, so the numbers that follow may be far off, and don't count as results. With 2% less and more volume (steps of 0.02 in ln V), and the shape and atoms relaxed, in the same magnetic order, the pressure changes by +1.62 and −1.50 GPa, which is a bulk modulus of 78.0 GPa. Each 1% of volume changes a by 0.37%, b by 0.36% and c by 0.26%, and the angles too. The r²SCAN gap changes by −169 meV when squeezed and by +99 meV when stretched. Those make no single slope. The squeezed side alone gives a dE/d ln V of 8.46 eV and the stretched side 4.94, and neither counts as a result. The least direct gap changes by −173 meV when squeezed and by +103 meV when stretched. Those make no single slope. The squeezed side alone gives a dE/d ln V of 8.64 eV and the stretched side 5.13, and neither counts as a result. The integral of the spin density's size, which is 0.11 μB per atom, changes by +2.14% when squeezed and by +0.50% when stretched, but some spins turn over, so no slope is given.", "The remaining notes are on the crystal's structure and ground state.", "The magnetic order is undecided, since the states that were compared may fill their orbitals differently."]}, "run_times": {"this_property": ["Our DFT code, r²SCAN relaxation in a fixed cell, with its SCF unconverged, 11 runs (40 atoms, 48 k-points, spin-polarised): 9.7 to 18 min each on 16 vCPUs (AMD EPYC), summing to 2.5 h.", "Our DFT code, r²SCAN relaxation in a fixed cell, 11 runs (40 atoms, 48 k-points, spin-polarised): from 26 min (4 steps) to 66 min (6 steps) on 32 vCPUs (AMD EPYC), summing to 9.3 h.", "Our DFT code, r²SCAN single point with band energies, with its SCF unconverged, 8 runs (40 atoms, 48 k-points, spin-polarised): from 11 min to 29 min (both of those: bands at 29 k-points) on 16 vCPUs (AMD EPYC), summing to 2.7 h.", "Our DFT code, r²SCAN single point with band energies, 4 runs (40 atoms, 48 k-points, spin-polarised): from 20 min (bands at 29 k-points) to 35 min (bands at 28 k-points) on 32 vCPUs (AMD EPYC), summing to 97 min.", "Our DFT code, r²SCAN single point with band energies (40 atoms, 48 k-points, bands at 29 k-points, spin-polarised): 15 min on 16 vCPUs (AMD EPYC).", "Together these used 438 vCPU-hours."]}}